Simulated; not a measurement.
{"formula": "SrFe(SeO4)2", "space_group": "P-1", "property": "electronic permittivity and Born charges", "method": {"name": "HSE06 perturbation theory, with the ions held, on the structure from r²SCAN+U (U = 2.5 eV on Fe), in its magnetic order", "program": "dft", "known_error": "In our tests of HSE06 on 15 magnetic insulators, beside four in which it gave no value or didn't finish, the electronic permittivity was typically 6% from the measured one, and no crystal's mean error was much over 10%, except in two compounds of Eu, whose values were 20 and 51% too high."}, "notes": ["The indices and the reflectance, at normal incidence, hold well below the gap and above the vibrations, and the polarisability is by Clausius and Mossotti's relation. A single permittivity is a mean over directions, and the single index and the reflectance follow from the mean electronic permittivity. The principal indices are listed lowest first, and the birefringence is their spread.", "Tensors have x along a and y in the plane of a and b, and a Born tensor is that of the atom at its site's listed position, with a row for each direction of the field. An element's sites are numbered in the structure's order.", "The structure's stability wasn't tested in HSE06.", "The remaining notes are on the crystal's structure and ground state.", "The crystal's structure is within 0.1 Å of space group R-3.", "In our tests on oxides, the gap in r²SCAN with a U missed measured ones by 0.5 eV on average, and was about as often too wide as too narrow.", "r²SCAN+U can choose the wrong magnetic order, or give one to a crystal that really has none.", "With a U, an order of the d orbitals can distort a crystal far more than it really does."], "caution": "The crystal's structure or ground state is in some doubt; see the notes after the results.", "values": {"electronic_permittivity": 3.1, "refractive_index": 1.76, "principal_refractive_indices": [1.728, 1.774, 1.779], "birefringence": 0.051, "reflectance_below_the_gap": 0.076, "electronic_polarisability_Å3_per_formula_unit": 15.3, "electronic_permittivity_tensor": [[3.16, 0.01, -0.01], [0.01, 3.15, 0.02], [-0.01, 0.02, 2.99]], "born_charges_e": [{"site": "Sr", "mean": 2.57, "tensor": [[2.65, 0.08, 0], [-0.09, 2.64, 0.01], [0.01, -0.01, 2.43]]}, {"site": "Fe", "mean": 2.53, "tensor": [[2.6, -0.53, 0.01], [0.45, 2.43, -0.15], [-0.03, -0.09, 2.56]]}, {"site": "Se", "mean": 3.39, "tensor": [[3.47, 0.26, -0.01], [-0.25, 3.41, 0], [0.01, -0.01, 3.28]]}, {"site": "O1", "mean": -1.52, "tensor": [[-2.01, 0.19, -0.37], [0.21, -1.24, 0.27], [-0.34, 0.25, -1.32]]}, {"site": "O2", "mean": -1.51, "tensor": [[-1.58, -0.37, 0.41], [-0.38, -1.63, 0.18], [0.38, 0.16, -1.33]]}, {"site": "O3", "mean": -1.45, "tensor": [[-1.27, -0.04, 0], [0.04, -1.27, -0.02], [0, 0, -1.81]]}, {"site": "O4", "mean": -1.45, "tensor": [[-1.24, 0.18, -0.04], [0.19, -1.8, -0.37], [-0.04, -0.36, -1.32]]}]}, "structure": {"cell": {"a": 4.957, "b": 4.975, "c": 7.823, "alpha": 90.37, "beta": 108.38, "gamma": 119.61}, "sites": [["Sr", "1a", 0, 0, 0], ["Fe", "1g", 0, 0.5, 0.5], ["Se", "2i", 0.4935, 0.2455, 0.7399], ["O", "2i", 0.1308, 0.2218, 0.6763], ["O", "2i", 0.231, 0.457, 0.3227], ["O", "2i", 0.356, 0.6791, 0.0336], ["O", "2i", 0.4562, 0.9088, 0.6753]], "relaxed_in": "r²SCAN+U (U = 2.5 eV on Fe)", "starting_structure": "a calculated one from the Alexandria database"}, "ground_state": {"method": "r²SCAN+U", "program": "dft", "energy_above_hull_meV_per_atom": 94, "magnetic_order": "ferromagnetic", "kind_of_order_is_decided_in_this_method": false}, "notes_on_the_results": {"notes": ["The remaining notes are on the crystal's structure and ground state.", "The crystal's relaxation began in space group R-3 with 12 atoms in the primitive cell, and didn't keep that symmetry.", "The magnetic order is undecided, since the lowest states are too close to rank with confidence.", "The gap depends on the order: in r²SCAN+U and on the same k-points, another state, with opposed spins and no net moment, has a gap that is 0.07 eV wider."]}, "run_times": {"this_property": ["HSE06 single point (12 atoms, 32 k-points, spin-polarised): 3.6 min on 16 vCPUs (Intel Xeon).", "HSE06 DFPT permittivity and Born charges with their ground state (12 atoms, 32 k-points, further k-points of its own for the field's response, spin-polarised): 4.9 min on 16 vCPUs (AMD EPYC).", "Together these used 2.3 vCPU-hours."]}}